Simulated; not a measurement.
{"formula": "Mn(BF4)F", "space_group": "C2/c", "property": "lattice thermal conductivity", "of": {"temperature_K": 600}, "method": {"name": "the phonons' Boltzmann equation by relaxation times, with three-phonon and isotope scattering but none by spins, and wave-like tunnelling between branches, on forces from r²SCAN+U", "program": "The DFT code and phono3py 4.13, with our own scripts for the force constants", "known_error": "In our tests near 300 K, some in PBEsol, crystals that were too anharmonic for this method or had imaginary modes came out at 0.3 to 4 times the measured value."}, "notes": ["The crystal is taken as perfectly ordered, and any mixing of its elements on one kind of site, as in a solid solution, would usually lower the conductivity, and greatly if their masses differ widely.", "The forces are those of the antiferromagnetic state that was calculated, at 0 K. Heat that the spins carry is left out, and so is their scattering of phonons. That scattering would lower the lattice's part, above all where the spins are disordered. In our test at 300 K, MnF₂, MnO and MnTe, and NiO and Fe₂O₃ with a U, came out at 0.7 to 1.4 times their measured conductivities, but Cr₂O₃ at 3.4 times.", "An element's sites are numbered in the order in which the structure lists them.", "Wavevectors q are in the reciprocal axes of the conventional cell.", "The remaining notes are on the crystal's structure and ground state.", "In our tests on five chlorides and bromides, the gap in r²SCAN with a U was up to 1.5 eV too narrow. We have tested no fluoride, whose gap may be several eV too narrow.", "r²SCAN+U can choose the wrong magnetic order, or give one to a crystal that really has none."], "caution": "Some of these results are doubtful; see the notes after them.", "structure": {"cell": {"a": 7.731, "b": 7.23, "c": 7.581, "beta": 119.98}, "sites": [["Mn", "4a", 0, 0, 0], ["B", "4e", 0, 0.402, 0.25], ["F", "4e", 0, 0.9201, 0.25], ["F", "8f", 0.0135, 0.2902, 0.4082], ["F", "8f", 0.1699, 0.5134, 0.3256]], "relaxed_in": "r²SCAN+U (U = 1.7 eV on Mn)", "starting_structure": "a calculated one from the Alexandria database"}, "values": {"conductivity_W_per_m_K": null}, "ground_state": {"method": "r²SCAN+U", "program": "dft", "energy_above_hull_meV_per_atom": 15, "magnetic_order": "antiferromagnetic"}, "notes_on_the_results": {"notes": ["The conductivity isn't settled, since the fitted force constants give imaginary phonons, among them one of 13i cm⁻¹ at q = (1/2, 0, 0) (in the Brillouin zone of C2/c), with 88% of its kinetic energy on F (39% on F2 and 35% on F3), so the crystal may be unstable at 0 K in this method, though the error from the fit or the k-points can be as large in a soft mode.", "With the imaginary modes simply left out, phono3py gives 0.91 W/(m K) at 600 K, as a mean over directions, with principal values from 0.61 to 1.2. That is by relaxation times and tunnelling, and without four-phonon scattering. It may be far off, and counts as no value. In our test in DFT, five real crystals with modes of up to 110i cm⁻¹ came out at 0.3 to 1.9 times their measured conductivities.", "Its harmonic spectrum, by frozen waves, leaves it unsettled whether any mode is imaginary. The lowest came out at 13i cm⁻¹ at q = (1/2, 0, 0)."]}, "run_times": {"this_property": ["Drawing of randomly displaced supercells: 1 s on 4 vCPUs (AMD EPYC).", "r²SCAN+U single point, 104 runs (spin-polarised): from 7 s (42 atoms, 2×2×2 k-mesh) to 34 s (70 atoms, 12 k-points) on 16 vCPUs (AMD EPYC), summing to 25 min.", "PBEsol+U single point (14 atoms, 63 k-points, spin-polarised): 11 s on 4 vCPUs (AMD EPYC).", "PBEsol+U single point (14 atoms, 200 k-points, spin-polarised): 14 s on 16 vCPUs (AMD EPYC).", "PBEsol+U relaxation (14 atoms, 63 k-points, spin-polarised, 7 steps): 18 s on 16 vCPUs (AMD EPYC).", "PBEsol+U single point with band energies, 2 runs (14 atoms, 200 k-points, spin-polarised): 14 s (bands at 30 k-points) and 21 s (bands at 133 k-points) on 16 vCPUs.", "PBEsol+U DFPT permittivity and Born charges with their ground state (14 atoms, 45 k-points, further k-points of its own for the field's response, spin-polarised): 37 s on 16 vCPUs (Intel Xeon).", "phono3py, harmonic phonons, after a fit of force constants to given forces (14 atoms, 490 q-points): 71 s on 16 vCPUs (AMD EPYC).", "phono3py, phonon Boltzmann transport by relaxation times with three-phonon scattering, after a fit of force constants to given forces (14 atoms, 490 q-points): 3.1 min on 16 vCPUs (AMD EPYC).", "Together these used 8.2 vCPU-hours."]}}